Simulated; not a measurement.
{"formula": "PbAs2O6", "space_group": "P-31m", "property": "infrared spectrum", "method": {"name": "r²SCAN, from the harmonic vibrations at Γ and the Born charges", "program": "dft", "known_error": "In our tests of r²SCAN on 200 measured infrared and Raman lines of 41 crystals, half of the frequencies were within 1.6% and nine in ten within 7%, soft ones worst, but no intensity was compared with a measurement."}, "notes": ["By symmetry, the optical modes are 2A1g + 4Eg, seen in Raman spectra alone; 3A2u + 4Eu, seen in infrared spectra alone; and A1u + 2A2g, seen in neither.", "Only a few kinds of bond are examined in naming a mode's motion, so it may also stretch others.", "The lines are at their harmonic, transverse frequencies. Stability away from Γ wasn't calculated. Intensities are areas, averaged over directions and for a mole of the formula as it's written. A relative one has the largest as 100, and is null where symmetry forbids the line. Brackets give the direction of the field that is absorbed. Only the main shares of the kinetic energy are given.", "The values leave out spin–orbit coupling.", "The remaining notes are on the crystal's structure and ground state.", "The gap in r²SCAN is typically 20 to 30% too narrow, by our tests.", "With spin–orbit coupling a gap in r²SCAN is usually too narrow, so it needn't be nearer the real one than the gap without."], "values": {"infrared_active_lines": 7, "strongest_line_cm-1": 496, "its_intensity_km_per_mol": 3461, "total_intensity_km_per_mol": 7016, "highest_polar_longitudinal_frequency_cm-1": 756, "lines": [{"frequency_cm-1": 82, "symmetry": "Eu (⊥ c)", "relative_intensity": 5, "raman_active": false, "kinetic_energy": "Pb 54%, As 27%, O 18%"}, {"frequency_cm-1": 83, "symmetry": "A2u (∥ c)", "relative_intensity": 9, "raman_active": false, "kinetic_energy": "Pb 53%, O 27%, As 20%"}, {"frequency_cm-1": 206, "symmetry": "A2g", "relative_intensity": null, "raman_active": false, "kinetic_energy": "As 97%"}, {"frequency_cm-1": 252, "symmetry": "Eg", "relative_intensity": null, "raman_active": true, "kinetic_energy": "O 100%"}, {"frequency_cm-1": 294, "symmetry": "A2u (∥ c)", "relative_intensity": 3, "raman_active": false, "kinetic_energy": "O 97%"}, {"frequency_cm-1": 344, "symmetry": "Eu (⊥ c)", "relative_intensity": 34, "raman_active": false, "kinetic_energy": "O 81%, As 19%"}, {"frequency_cm-1": 350, "symmetry": "A1g", "relative_intensity": null, "raman_active": true, "kinetic_energy": "O 100%"}, {"frequency_cm-1": 401, "symmetry": "Eg", "relative_intensity": null, "raman_active": true, "kinetic_energy": "As 94%"}, {"frequency_cm-1": 496, "symmetry": "Eu (⊥ c)", "relative_intensity": 100, "raman_active": false, "kinetic_energy": "O 80%, As 20%", "motion": "stretches As–O"}, {"frequency_cm-1": 502, "symmetry": "Eg", "relative_intensity": null, "raman_active": true, "kinetic_energy": "O 96%", "motion": "stretches As–O"}, {"frequency_cm-1": 565, "symmetry": "Eu (⊥ c)", "relative_intensity": 6, "raman_active": false, "kinetic_energy": "O 99%", "motion": "stretches As–O"}, {"frequency_cm-1": 620, "symmetry": "A2u (∥ c)", "relative_intensity": 47, "raman_active": false, "kinetic_energy": "O 55%, As 45%", "motion": "stretches As–O"}, {"frequency_cm-1": 638, "symmetry": "A2g", "relative_intensity": null, "raman_active": false, "kinetic_energy": "O 97%", "motion": "stretches As–O"}, {"frequency_cm-1": 695, "symmetry": "A1u", "relative_intensity": null, "raman_active": false, "kinetic_energy": "O 100%", "motion": "stretches As–O"}, {"frequency_cm-1": 733, "symmetry": "A1g", "relative_intensity": null, "raman_active": true, "kinetic_energy": "O 100%", "motion": "stretches As–O"}, {"frequency_cm-1": 743, "symmetry": "Eg", "relative_intensity": null, "raman_active": true, "kinetic_energy": "O 98%", "motion": "stretches As–O"}]}, "structure": {"cell": {"a": 4.889, "c": 5.528}, "sites": [["Pb", "1a", 0, 0, 0], ["As", "2d", "1/3", "2/3", 0.5], ["O", "6k", 0.3841, 0, 0.3127]], "relaxed_in": "r²SCAN", "starting_structure": "a calculated one from the Materials Project"}, "ground_state": {"method": "r²SCAN", "program": "dft", "energy_above_hull_meV_per_atom": 0, "magnetic_order": "none"}, "notes_on_the_results": {"notes": ["The Born charges, as means over directions and each element's atoms, are 3.59 for Pb, 4.46 for As and −2.08 for O. A line's dipole needn't follow from the mean Born charges, since their principal values run from 2.96 to 4.86 for Pb, from 3.46 to 4.96 for As and from −2.70 to −1.18 for O."]}, "run_times": {"this_property": ["r²SCAN DFPT Γ-point phonons, permittivity and Born charges with their ground state (9 atoms, 81 k-points, further k-points of its own for the field's response): 8 s on 16 vCPUs (AMD EPYC)."]}}